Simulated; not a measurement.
{"formula": "Pr6Pd13Cd4", "space_group": "Im-3m", "property": "Bader charges", "method": {"name": "r²SCAN, with Bader's analysis of the density", "program": "our DFT code", "known_error": "In our tests on ten compounds of lanthanides with 4f in the core, our DFT code's charge on the lanthanide was 0.03 to 0.08 e higher than VASP's, and no other element's differed by more."}, "notes": ["Sites are numbered by element in the order of the structure's list, and are given only where an element's atoms differ by 0.05 e or more.", "A Bader charge is not an oxidation state: in a salt it's usually smaller, and in an alloy it also counts how the atoms share the space.", "Our own script averages the atoms' charges, and gives any maximum of the density on a bond between two like atoms of a non-metal or metalloid to those atoms.", "Electrons between the atoms, as in an electride, count as an atom's unless the density has a maximum there.", "The remaining notes are on the crystal's structure and ground state.", "Pr is calculated as trivalent, with its 4f electrons held in the core, so their moment and levels are left out. Its PAW file is pslibrary's, regenerated with an added f projector that was set by agreement with VASP."], "values": {"mean_charges_e": {"Pr": 1.54, "Pd": -0.73, "Cd": 0.05}, "charges_of_unlike_sites_e": {"Pd1": -1.79, "Pd2": -0.64}, "mean_basin_volumes_Å3": {"Pr": 20.7, "Pd": 20.8, "Cd": 20.4}}, "structure": {"cell": {"a": 9.835}, "sites": [["Pr", "12e", 0.3026, 0, 0], ["Pd", "2a", 0, 0, 0], ["Pd", "24h", 0, 0.3396, 0.3396], ["Cd", "8c", 0.25, 0.25, 0.25]], "relaxed_in": "r²SCAN", "starting_structure": "a calculated one from the Materials Project"}, "ground_state": {"method": "r²SCAN", "program": "our DFT code", "energy_above_hull_meV_per_atom": 0, "magnetic_order_without_4f_moments": "none"}, "run_times": {"this_property": ["Our DFT code, r²SCAN single point with Bader charges (23 atoms, 6×6×6 k-mesh): 44 s on 4 vCPUs (AMD EPYC)."]}}